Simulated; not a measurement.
{"formula": "Y3ScSb4", "space_group": "P2/c", "property": "plasma frequency and Fermi velocity", "method": {"name": "r²SCAN+rVV10", "program": "The DFT code and BoltzTraP2 26.3.1", "known_error": "In our tests on 28 metals, its plasma frequencies missed the measured ones by 13% in the median and were mostly too high, most of all in the magnets Fe and FeSn, at 1.7 and 2.6 times the measured."}, "notes": ["The sums over the Fermi surface are at 300 K, without spin–orbit coupling. The plasma frequency is Drude's, unscreened. All electrons are taken to have one mean free path λ, which isn't calculated. Correlations that make electrons heavier are left out."], "caution": "Some of these results are doubtful; see the notes after them.", "structure": {"cell": {"a": 7.479, "b": 8.636, "c": 7.482, "beta": 109.51}, "sites": [["Y", "2e", 0, 0.1244, 0.25], ["Y", "2e", 0, 0.626, 0.25], ["Y", "2f", 0.5, 0.3741, 0.25], ["Sc", "2f", 0.5, 0.8757, 0.25], ["Sb", "4g", 0.2545, 0.3698, 0.5053], ["Sb", "4g", 0.2603, 0.1195, 0.9996]], "relaxed_in": "r²SCAN+rVV10", "starting_structure": "a calculated one from the Alexandria database"}, "values": {"plasma_frequency_eV": 2.2, "rms_fermi_velocity_1e5_m_per_s": 6.63, "resistivity_times_mean_free_path_1e-16_ohm_m2": 69.7, "lowest_plasma_frequency_eV": 2.14, "highest_plasma_frequency_eV": 2.31, "resistivity_times_mean_free_path_along_best_axis_1e-16_ohm_m2": 63.6, "resistivity_times_mean_free_path_along_worst_axis_1e-16_ohm_m2": 73.2}, "ground_state": {"method": "r²SCAN+rVV10", "program": "dft", "energy_above_hull_meV_per_atom": 14, "magnetic_order": "none"}, "notes_on_the_results": {"notes": ["The plasma frequency is 2.31 eV along [10−1], 2.14 along b and 2.14 along [101], with a root mean square of 2.20. On their own k-mesh, these sums have 0.12 states per eV and atom at the Fermi level.", "The resistivity times λ is 63.6 × 10⁻¹⁶ Ω m² along [10−1], 73.1 along [101] and 73.2 along b, with a harmonic mean of 69.7.", "A check of the slopes at some points suggests that the interpolation makes the plasma frequency about 5% too low."]}, "run_times": {"this_property": ["r²SCAN+rVV10 single point with band energies, 30 runs (16 atoms, 120 k-points): from 21 s (bands at 62 k-points) to 7.8 min (bands at 1,332 k-points) on 16 vCPUs, summing to 52 min.", "BoltzTraP2, band interpolation and Boltzmann transport, 5 runs (16 atoms, 7 bands): from 3 s (150 irreducible k-points) to 31 s (2,652 irreducible k-points) on 4 vCPUs (AMD EPYC), summing to 46 s.", "BoltzTraP2, band interpolation and Boltzmann transport, 2 runs (16 atoms, 7 bands): 1.9 min (7,216 irreducible k-points) and 15 min (15,981 irreducible k-points) on 32 vCPUs.", "Together these used 23 vCPU-hours."]}}